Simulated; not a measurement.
{"material": "TiAl(101) on YAlO₃(010) (orthorhombic perovskite structure)", "family": "metal films on oxides and halides", "design": {"metal": "TiAl(101)", "substrate": "YAlO3(010)"}, "interface": "TiAl(101) on YAlO₃(010) (orthorhombic perovskite structure)", "metal_structure": "L1₀", "model": "A clean film on a clean face, at 0 K. It is strained to a common cell with at least six of its atoms to a layer, and never to a smaller one or a multiple of that, even where the two lattices match, so it usually meets the face at many different sites. The work of adhesion is the work to part them, or twice the metal's surface energy if that is less. The contact angle follows from it by the Young–Dupré equation.", "method": "r²SCAN+rVV10 with PAW, in the DFT code. The learned potential PET-MAD searched for the face's reconstruction and the film's placing, and DFT relaxed the lowest that it found, with the ceramic's lower half held and the film's outer layers rigid. There is no dipole correction. The film was laid on two reconstructions. The first is from a search of the face's smallest cell, and the second is the lowest that fits this cell from further searches, of larger cells too. The work is counted from the more stable interface, which is the first, to the lower of the two bare slabs and of the two free films. The structures, the distances and the work before the sides relax are that interface's. The ceramic's surface energy is that of the lowest reconstruction that PET-MAD found in short searches of the face's smallest cell and of larger ones, by r²SCAN+rVV10, with its own PAW datasets and a smooth cutoff centred on 540 eV. It was relaxed on the slab's top, and the underside's share was taken off, so that the value is for a slab with it on both faces. A longer search might lower it. Each material's crystal, the ceramic's surface energy and the metal's were calculated once beforehand, and aren't among this design's timed runs. The crystals are from the DFT code, and a surface energy whose method isn't given above is from the DFT code.", "check_against_measurements": {"summary": "The work of adhesion was compared with published wetting, mostly read at second hand (Harding 1970, Ogino 1973, Li 1992, Gladkikh 2015, and others). Nearly all is of liquid drops, whose works were divided by 0.78, the median ratio of the liquids' measured tensions to the calculated surface energies. On 46 pairs, changes were 0.73 J/m² off, against 0.84 for predicting none, but changes of substrate alone were no better than predicting none, and Fe, Co and Ni on silica came out about 1 J/m² too low. So the least change is supported only for a change of metal. A single contact angle, fitted to all pairs, does better, at 0.60. Pairs that reacted in the laboratory were left out, though some are allowed here, such as Ti on MgO. The angle was not scored, and the height and the barrier are unchecked. Three pairs that were found later, on Y₂O₃ and BaTiO₃, were missed by 0.4 to 0.6 J/m², and leave those figures nearly as they are. Only 16 of the listed crystals were compared, so the rest are unchecked, as are films of Sb, Bi and compounds.", "properties": {"work of adhesion": {"bar": "missed, with an error in a change of 0.73 J/m² where at most 0.45 was allowed, and 73% of signs right where 80% were needed", "least_change_taken_as_resolved": "0.8 J/m²"}}, "failed": {"a work of adhesion's change between two substrates": "an error in a change of 0.68 J/m², against a bar of 0.45 and 0.60 for predicting no change"}}, "warnings": ["This face is polar, so half of its outermost plane was moved to the slab's other side. A real one may be compensated otherwise.", "The film is perfectly ordered, and none of its elements is let gather at a face. Its contact angle is only formal."], "caution": "Some of these results are doubtful; see the notes after them.", "work_of_adhesion_J_per_m2": 1.2, "work_to_part_J_per_m2": 1.2, "work_to_part_before_sides_relax_J_per_m2": 3.75, "work_to_part_by_PET_MAD_J_per_m2": null, "given_back_as_sides_relax_J_per_m2": null, "contact_angle_degrees": 115, "metal_surface_energy_J_per_m2": 2.05, "ceramic_surface_energy_mean_of_both_faces_J_per_m2": 1.95, "first_layer_above_highest_ceramic_atom_angstrom": 1.59, "first_layer_to_nearest_ceramic_atom": {"Al–Al": {"least_angstrom": 2.44, "mean_angstrom": 2.81, "film_atoms": 4, "film_atoms_near_the_least": 2, "near_means_within_angstrom": 0.35}, "Al–O": {"least_angstrom": 1.89, "mean_angstrom": 2.64, "film_atoms": 4, "film_atoms_near_the_least": 2, "near_means_within_angstrom": 0.35}, "Al–Y": {"least_angstrom": 3.83, "mean_angstrom": 3.89, "film_atoms": 4, "film_atoms_near_the_least": 4, "near_means_within_angstrom": 0.35}, "Ti–Al": {"least_angstrom": 2.54, "mean_angstrom": 2.76, "film_atoms": 4, "film_atoms_near_the_least": 3, "near_means_within_angstrom": 0.35}, "Ti–O": {"least_angstrom": 1.95, "mean_angstrom": 2.44, "film_atoms": 4, "film_atoms_near_the_least": 3, "near_means_within_angstrom": 0.35}, "Ti–Y": {"least_angstrom": 3.72, "mean_angstrom": 3.88, "film_atoms": 4, "film_atoms_near_the_least": 3, "near_means_within_angstrom": 0.35}}, "in_the_top_angstrom_of_a_cell_of_the_bare_face": "2 O and 1 Al, for the reconstruction under the film", "area_angstrom2": 54.9, "film_principal_strains": [0.0598, -0.0645], "angle_as_laid_between_film_shortest_in_plane_bond_and_face_shortest_repeat_degrees": 27.2, "k_mesh": [5, 3, 1], "electron_barrier_with_HSE06_edges_eV": 3.3, "ceramic_HSE06_gap_on_its_mesh_eV": 7.37, "barrier_range_over_the_middle_atoms_eV": 0.28, "barrier_definition": "The bulk's HSE06 conduction edge, lined up on the electrostatic potential at the slab's middle atoms, less the slab's r²SCAN+rVV10 Fermi level. The range is the span of those atoms' line-ups. That span is between single sites of a thin, relaxed slab, and isn't the mean's error. In 173 test designs the innermost atoms alone moved the mean by at most about 0.25 eV.", "crystals": ["YAlO₃ is indexed in Pnma, with a = 5.310 Å, b = 7.362 Å, c = 5.168 Å, as DFT relaxed it. It started from the Materials Project's entry mp-3792, which PET-MAD relaxed first.", "TiAl is indexed in P4/mmm, with a = 2.806 Å, c = 4.057 Å, as DFT relaxed it. It started from the Materials Project's entry mp-1953, which PET-MAD relaxed first."], "structure_relaxed_by_PET_MAD": {"cell_angstrom": [[0.0, 5.31, 0.0], [-10.337, 0.0, 0.0], [0.0, 0.0, 34.678]], "elements": ["Al", "Al", "O", "O", "O", "O", "Y", "Y", "Y", "Y", "O", "O", "O", "O", "O", "O", "O", "O", "Al", "Al", "Al", "Al", "O", "O", "O", "O", "Y", "Y", "Y", "Y", "O", "O", "O", "O", "O", "O", "O", "O", "Al", "Al", "Al", "Al", "O", "O", "O", "O", "Y", "Y", "Y", "Y", "O", "O", "O", "O", "O", "O", "O", "O", "Al", "Al", "Al", "Al", "O", "O", "O", "O", "Y", "Y", "Y", "Y", "O", "O", "O", "O", "O", "O", "O", "O", "Al", "Al", "Ti", "Ti", "Ti", "Ti", "Al", "Al", "Al", "Al", "Ti", "Ti", "Ti", "Ti", "Al", "Al", "Al", "Al", "Ti", "Ti", "Ti", "Ti", "Al", "Al", "Al", "Al", "Ti", "Ti", "Ti", "Ti", "Al", "Al", "Al", "Al"], "positions_angstrom": [[-2.308, 2.301, 5.73], [-7.476, 2.301, 5.73], [-2.558, 0.68, 5.5], [-7.726, 0.68, 5.5], [-0.906, 3.211, 5.828], [-6.074, 3.211, 5.828], [-2.554, 5.021, 7.372], [-7.723, 5.021, 7.372], [-10.327, 2.385, 7.584], [-5.159, 2.385, 7.584], [-4.74, 0.174, 7.537], [-9.908, 0.174, 7.537], [-3.049, 2.796, 7.29], [-8.218, 2.796, 7.29], [-1.104, 3.738, 9.005], [-6.272, 3.738, 9.005], [-1.581, 1.106, 8.958], [-6.75, 1.106, 8.958], [-2.574, 2.661, 9.37], [-7.742, 2.661, 9.37], [-5.183, 5.302, 9.292], [-0.015, 5.302, 9.292], [-3.675, 4.165, 9.636], [-8.843, 4.165, 9.636], [-4.096, 1.573, 9.689], [-9.265, 1.573, 9.689], [-5.107, 2.936, 11.189], [-10.275, 2.936, 11.189], [-2.66, 0.27, 11.145], [-7.829, 0.27, 11.145], [-2.142, 2.537, 11.182], [-7.311, 2.537, 11.182], [-0.437, 5.204, 11.152], [-5.605, 5.204, 11.152], [-4.102, 1.557, 12.687], [-9.27, 1.557, 12.687], [-3.651, 4.212, 12.687], [-8.82, 4.212, 12.687], [-5.168, 0.0, 13.01], [0.0, 0.0, 13.01], [-2.584, 2.655, 13.01], [-7.753, 2.655, 13.01], [-1.511, 1.105, 13.348], [-6.68, 1.105, 13.356], [-1.068, 3.765, 13.352], [-6.238, 3.759, 13.355], [-2.518, 5.037, 14.852], [-7.684, 5.031, 14.852], [-0.07, 2.386, 14.851], [-5.23, 2.377, 14.862], [-4.724, 0.115, 14.87], [-9.878, 0.129, 14.87], [-3.022, 2.783, 14.886], [-8.198, 2.776, 14.896], [-1.045, 3.778, 16.377], [-6.233, 3.749, 16.375], [-1.506, 1.103, 16.317], [-6.691, 1.074, 16.366], [-2.541, 2.651, 16.746], [-7.728, 2.652, 16.752], [-5.181, 5.283, 16.689], [-10.361, 5.332, 16.692], [-3.667, 4.199, 17.102], [-8.842, 4.235, 17.115], [-4.104, 1.529, 17.09], [-9.291, 1.552, 17.125], [-5.064, 2.892, 18.614], [-10.258, 2.984, 18.577], [-2.772, 0.314, 18.641], [-7.809, 0.309, 18.585], [-2.035, 2.486, 18.515], [-7.276, 2.477, 18.557], [-0.576, 5.258, 18.605], [-5.67, 5.177, 18.562], [-4.109, 1.456, 20.118], [-9.972, 1.896, 20.6], [-3.926, 4.154, 20.196], [-9.051, 4.488, 20.12], [-5.254, 0.074, 20.32], [-10.502, 0.204, 20.322], [-6.463, 5.456, 22.574], [-3.82, 6.816, 22.081], [-8.848, 4.116, 22.039], [-11.429, 8.013, 22.169], [-3.861, 4.12, 22.131], [-11.8, 5.337, 22.408], [-6.448, 8.098, 22.236], [-8.909, 6.768, 22.275], [-4.846, 8.07, 24.514], [-12.571, 4.003, 24.546], [-7.39, 6.731, 24.676], [-9.962, 5.4, 24.506], [-4.716, 5.421, 24.579], [-12.568, 6.7, 24.535], [-7.448, 4.053, 24.607], [-9.973, 8.061, 24.501], [-5.761, 4.048, 26.87], [-13.514, 5.375, 26.87], [-8.346, 8.03, 26.87], [-10.93, 6.703, 26.87], [-5.761, 6.703, 26.87], [-13.514, 8.03, 26.87], [-8.346, 5.375, 26.87], [-10.93, 4.048, 26.87], [-6.598, 5.336, 29.178], [-4.013, 6.664, 29.178], [-9.182, 4.009, 29.178], [-11.766, 7.992, 29.178], [-4.013, 4.009, 29.178], [-11.766, 5.336, 29.178], [-6.598, 7.992, 29.178], [-9.182, 6.664, 29.178]]}, "structure_relaxed_by_DFT": {"cell_angstrom": [[0.0, 5.31, 0.0], [-10.337, 0.0, 0.0], [0.0, 0.0, 34.678]], "elements": ["Al", "Al", "O", "O", "O", "O", "Y", "Y", "Y", "Y", "O", "O", "O", "O", "O", "O", "O", "O", "Al", "Al", "Al", "Al", "O", "O", "O", "O", "Y", "Y", "Y", "Y", "O", "O", "O", "O", "O", "O", "O", "O", "Al", "Al", "Al", "Al", "O", "O", "O", "O", "Y", "Y", "Y", "Y", "O", "O", "O", "O", "O", "O", "O", "O", "Al", "Al", "Al", "Al", "O", "O", "O", "O", "Y", "Y", "Y", "Y", "O", "O", "O", "O", "O", "O", "O", "O", "Al", "Al", "Ti", "Ti", "Ti", "Ti", "Al", "Al", "Al", "Al", "Ti", "Ti", "Ti", "Ti", "Al", "Al", "Al", "Al", "Ti", "Ti", "Ti", "Ti", "Al", "Al", "Al", "Al", "Ti", "Ti", "Ti", "Ti", "Al", "Al", "Al", "Al"], "positions_angstrom": [[-2.308, 2.301, 5.73], [-7.476, 2.301, 5.73], [-2.558, 0.68, 5.5], [-7.726, 0.68, 5.5], [-0.906, 3.211, 5.828], [-6.074, 3.211, 5.828], [-2.554, 5.021, 7.372], [-7.723, 5.021, 7.372], [-10.327, 2.385, 7.584], [-5.159, 2.385, 7.584], [-4.74, 0.174, 7.537], [-9.908, 0.174, 7.537], [-3.049, 2.796, 7.29], [-8.218, 2.796, 7.29], [-1.104, 3.738, 9.005], [-6.272, 3.738, 9.005], [-1.581, 1.106, 8.958], [-6.75, 1.106, 8.958], [-2.574, 2.661, 9.37], [-7.742, 2.661, 9.37], [-5.183, 5.302, 9.292], [-0.015, 5.302, 9.292], [-3.675, 4.165, 9.636], [-8.843, 4.165, 9.636], [-4.096, 1.573, 9.689], [-9.265, 1.573, 9.689], [-5.107, 2.936, 11.189], [-10.275, 2.936, 11.189], [-2.66, 0.27, 11.145], [-7.829, 0.27, 11.145], [-2.142, 2.537, 11.182], [-7.311, 2.537, 11.182], [-0.437, 5.204, 11.152], [-5.605, 5.204, 11.152], [-4.102, 1.557, 12.687], [-9.27, 1.557, 12.687], [-3.651, 4.212, 12.687], [-8.82, 4.212, 12.687], [-5.168, 0.0, 13.01], [0.0, 0.0, 13.01], [-2.584, 2.655, 13.01], [-7.753, 2.655, 13.01], [-1.517, 1.102, 13.323], [-6.683, 1.101, 13.332], [-1.066, 3.762, 13.328], [-6.234, 3.756, 13.334], [-2.52, 5.044, 14.843], [-7.691, 5.04, 14.842], [-0.07, 2.395, 14.841], [-5.228, 2.385, 14.857], [-4.725, 0.117, 14.852], [-9.885, 0.132, 14.845], [-3.023, 2.788, 14.867], [-8.193, 2.779, 14.871], [-1.051, 3.798, 16.354], [-6.236, 3.772, 16.356], [-1.508, 1.127, 16.278], [-6.686, 1.096, 16.334], [-2.543, 2.668, 16.73], [-7.731, 2.672, 16.72], [-5.178, 5.305, 16.668], [-10.371, 5.359, 16.665], [-3.669, 4.223, 17.078], [-8.841, 4.268, 17.06], [-4.11, 1.556, 17.056], [-9.298, 1.585, 17.069], [-5.087, 2.913, 18.579], [-10.26, 3.02, 18.522], [-2.776, 0.34, 18.621], [-7.812, 0.339, 18.532], [-2.025, 2.501, 18.491], [-7.292, 2.501, 18.513], [-0.581, 5.304, 18.542], [-5.679, 5.22, 18.531], [-4.105, 1.485, 20.084], [-9.909, 1.91, 20.562], [-3.96, 4.179, 20.15], [-9.076, 4.514, 20.037], [-5.281, 0.118, 20.281], [-10.509, 0.24, 20.255], [-6.454, 5.355, 22.532], [-3.775, 6.754, 22.028], [-8.879, 4.05, 21.917], [-11.374, 7.87, 22.062], [-3.9, 4.073, 22.034], [-11.783, 5.193, 22.31], [-6.471, 8.002, 22.143], [-8.844, 6.704, 22.205], [-4.841, 8.013, 24.392], [-12.581, 3.919, 24.444], [-7.374, 6.65, 24.582], [-9.962, 5.333, 24.388], [-4.7, 5.36, 24.497], [-12.554, 6.611, 24.433], [-7.463, 3.966, 24.512], [-9.95, 7.988, 24.394], [-5.767, 3.977, 26.754], [-13.52, 5.305, 26.754], [-8.351, 7.96, 26.754], [-10.935, 6.632, 26.754], [-5.767, 6.632, 26.754], [-13.52, 7.96, 26.754], [-8.351, 5.305, 26.754], [-10.935, 3.977, 26.754], [-6.603, 5.266, 29.061], [-4.019, 6.594, 29.061], [-9.187, 3.938, 29.061], [-11.772, 7.921, 29.061], [-4.019, 3.938, 29.061], [-11.772, 5.266, 29.061], [-6.603, 7.921, 29.061], [-9.187, 6.594, 29.061]]}, "notes_on_the_results": {"warnings": ["The interface on the other reconstruction lies within 0.1 J/m² of this one, which is too near to tell which would form. It has a height of 2.04 Å. It has a barrier of 2.94 eV.", "The film lies on a reconstruction that, when bare, is 1.35 J/m² above the other. The work to part assumes that the face has time to rebuild as it's bared, and would be 2.55 J/m² if it hadn't.", "The face's reconstructions come from short searches, so the film or the bare face may prefer yet another."], "why_null": "work_to_part_by_PET_MAD_J_per_m2 and given_back_as_sides_relax_J_per_m2 weren't calculated for the slabs that give the work to part."}, "run_times": ["search of a film's placings with PET-MAD (112 atoms): 140 s on 16 vCPUs (Intel Xeon).", "r²SCAN+rVV10 relaxation of a slab, 5 runs (32 to 112 atoms): 39 to 539 s each on 16 vCPUs (AMD EPYC, Intel Xeon).", "r²SCAN+rVV10 single point of a bare slab, 2 runs (80 atoms): 32 to 85 s each on 16 vCPUs (AMD EPYC, Intel Xeon).", "r²SCAN+rVV10 single point of a bare film in the DFT code, 2 runs (32 atoms): 30 to 31 s each on 16 vCPUs (Intel Xeon).", "r²SCAN+rVV10 single point of a joined cell, 2 runs (112 atoms): 131 to 181 s each on 16 vCPUs (Intel Xeon).", "r²SCAN+rVV10 single point of a crystal (20 atoms): 12 s on 16 vCPUs (Intel Xeon).", "HSE06 single point of a crystal (20 atoms): 40 s on 16 vCPUs (Intel Xeon).", "search of a film's placings with PET-MAD (112 atoms): 95 s on 16 vCPUs (AMD EPYC).", "r²SCAN+rVV10 relaxation of a joined cell (112 atoms): 411 s on 16 vCPUs (Intel Xeon).", "r²SCAN+rVV10 relaxation of a bare slab, 2 runs (80 atoms): 51 to 250 s each on 16 vCPUs (AMD EPYC).", "r²SCAN+rVV10 relaxation of a bare film in the DFT code, 2 runs (32 atoms): 157 to 428 s each on 16 vCPUs (Intel Xeon)."]}